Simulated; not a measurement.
{"formula": "MgSi2B12", "space_group": "Pnma", "property": "point defect", "of": {"defect": "P on Si's site", "site": ["Si", "4c", 0.4155, 0.25, 0.1012]}, "method": {"name": "HSE06 supercell at one k-point, with the atoms held where r²SCAN left them after a search in PBEsol, and corrected for its size", "program": "VASP 6.6.1, with our DFT code for the band gap and the permittivities, and pydefect 0.10.1 for the correction"}, "notes": ["Charges from +1 to −1 were calculated, in a supercell of 120 atoms whose images lie 10.4 Å apart. There, at one mean-value k-point, away from Γ, VASP relaxed twelve defect structures with PBEsol, and then, with r²SCAN, the best at each charge that the defect held. A relaxation stops, often at its first step in the second functional, once it is predicted to gain under 4 meV more in the first or 8 meV in the second, and that gain is counted. One that runs out of steps may have up to 50 meV left. The size correction (after Kumagai and Oba) uses a static permittivity of 9.2 to 11.9 by axis. Of two sites it is on the one that is lowest at a charge of +1, by 0.04 eV in PBEsol. Its other charges were started only there, and on another site its levels may differ.", "Only the nearest neighbours are listed, so longer bonds may be left out.", "The remaining notes are on the crystal's structure and ground state.", "The gap in r²SCAN is typically 20 to 30% too narrow, by our tests."], "caution": "Some of these results are doubtful; see the notes after them.", "structure": {"cell": {"a": 11.003, "b": 6.113, "c": 8.377}, "sites": [["Mg", "4c", 0.0709, 0.25, 0.1589], ["Si", "4c", 0.0817, 0.25, 0.8679], ["Si", "4c", 0.4155, 0.25, 0.1012], ["B", "4c", 0.1007, 0.25, 0.4454], ["B", "4c", 0.1534, 0.25, 0.6487], ["B", "4c", 0.3526, 0.25, 0.3454], ["B", "4c", 0.403, 0.25, 0.5569], ["B", "8d", 0.1693, 0.5148, 0.9668], ["B", "8d", 0.1728, 0.017, 0.5301], ["B", "8d", 0.2082, 0.5919, 0.1662], ["B", "8d", 0.213, 0.091, 0.3335]], "relaxed_in": "r²SCAN", "starting_structure": "a measured one from the Crystallography Open Database"}, "values": {"host_band_gap_eV": 2.64, "stable_charges": [1, 0], "transition_levels": [{"charges": "+1/0", "above_valence_band_eV": 2.55, "below_conduction_band_eV": 0.09, "kind": "shallow donor"}]}, "ground_state": {"method": "r²SCAN", "program": "our DFT code", "energy_above_hull_meV_per_atom": 0, "magnetic_order": "none"}, "notes_on_the_results": {"notes": ["VASP then ran HSE06 on two of the defect's structures and on the perfect cell, with the atoms held. Those are the states that were stable in r²SCAN or might become so, and the hybrid hasn't tested any other charge. The valence-band top is the perfect cell's highest level, moved by r²SCAN's step from its k-point to the true top, and the gap of 2.6 eV is HSE06's by our DFT code.", "As the Fermi level rises through the gap, the defect's charge goes from +1 to 0. (+1/0) is shallow: no deeper state of its electron was found, and a hydrogen-like model with a calculated band mass of 0.69 free-electron masses binds it by roughly 0.093 eV. No negative state was found to be stable in the gap.", "Counting from the valence-band top, the study from r²SCAN's energies, in the same gap, has (+1/0) shallow, about 0.093 eV from the conduction-band bottom by a hydrogen-like model.", "At a charge of +1, it has 4 B at 1.97 to 2.11 Å, where Si had 4 B at 1.99 to 2.16 Å.", "In HSE06 some of the charge is in a band at a charge of 0, so that state is left out.", "At a charge of −1 the extra electrons spread widely from each of the search's usual starting structures that settled in PBEsol, whose conduction band lies too low. So four distorted starting structures were relaxed again at a k-point where that band lies 0.43 eV higher. The lowest structure that kept those electrons localised was relaxed in r²SCAN at the usual k-point, and kept them there too.", "These further numbers aren't settled. A state at a charge of 0 isn't counted, since some of the charge is in a band. If it is counted, then by HSE06's own states, at +1 and 0, (+1/0) lies 0.07 eV inside the conduction band. The energy of so spread an electron depends on the cell. At its one k-point, the perfect crystal's lowest empty level lies 0.43 eV above the conduction-band bottom, and the electron gains up to 0.12 eV by exchange with itself.", "A shallow level's depth isn't the hybrid's own, since the model takes its mass and permittivity from the study in r²SCAN. HSE06 often makes so wide a gap too narrow, by a few tenths of an eV or, in the widest, by over 2 eV, so levels may lie further from one edge or both than is given, and one just inside the true gap may be missed."], "on_the_method": {"known_error": "Twenty donors' levels were 0.13 eV from measured ones on average, but the eight deeper than 0.1 eV were 0.3 off and the worst 1.2."}}, "run_times": {"this_property": ["Our DFT code, r²SCAN single point (60 atoms, 16 k-points): 11 s on 4 vCPUs (AMD EPYC).", "Our DFT code, HSE06 single point with band energies (60 atoms, 16 k-points, bands at 4 k-points): 3.1 min on 32 vCPUs (AMD EPYC).", "Our DFT code, r²SCAN single point with band energies (60 atoms, 54 k-points, bands at 4 k-points): 25 s on 16 vCPUs (Intel Xeon).", "Our DFT code, r²SCAN DFPT Γ-point phonons, permittivity and Born charges with their ground state (60 atoms, 36 k-points, further k-points of its own for the field's response): 2.7 min on 16 vCPUs (Intel Xeon).", "pydefect, finite-size charge corrections, 13 runs: 2 to 4 s each on 4 vCPUs, summing to 34 s.", "Its runs, timed or not, include those on the perfect crystal, and the semilocal search for the defect's structures."]}}